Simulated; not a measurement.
{"formula": "TiNi3", "space_group": "P6_3/mmc", "property": "electric field gradients and quadrupole couplings", "method": {"name": "r²SCAN", "program": "our DFT code", "known_error": "In our tests on 74 crystals, 83 quadrupole couplings of various elements lay typically 10% from the measured ones, and within 25% four times in five, though small ones can be far off."}, "notes": ["The gradients are for atoms at rest. Vzz is the tensor's principal value of largest size. A coupling is the size of eQVzz/h, for the isotope's tabulated quadrupole moment Q (Stone, IAEA, INDC(NDS)-0833, 2021). A site's number counts its element's sites in the structure's order."], "caution": "Some of these results are doubtful; see the notes after them.", "values": {"sites": {"Ti1": {"Vzz_1e21_V_per_m2": -0.95, "asymmetry": 0.0, "Vzz_axis": "along c", "isotope": "49Ti", "quadrupole_coupling_size_MHz": 5.7, "highest_NQR_line_MHz": 1.22}, "Ti2": {"Vzz_1e21_V_per_m2": -0.1, "asymmetry": 0.0, "Vzz_axis": "along c", "isotope": "49Ti", "quadrupole_coupling_size_MHz": 0.618, "highest_NQR_line_MHz": 0.132}, "Ni1": {"Vzz_1e21_V_per_m2": -3.93, "asymmetry": 0.08, "isotope": "61Ni", "quadrupole_coupling_size_MHz": 15.4, "highest_NQR_line_MHz": 7.7}, "Ni2": {"Vzz_1e21_V_per_m2": 2.79, "asymmetry": 0.4, "isotope": "61Ni", "quadrupole_coupling_size_MHz": 10.9, "highest_NQR_line_MHz": 5.6}}}, "structure": {"cell": {"a": 5.053, "c": 8.237}, "sites": [["Ti", "2a", 0, 0, 0], ["Ti", "2c", "1/3", "2/3", 0.25], ["Ni", "6g", 0.5, 0, 0], ["Ni", "6h", 0.8278, 0.6556, 0.25]], "relaxed_in": "r²SCAN", "starting_structure": "a measured one from the Crystallography Open Database"}, "ground_state": {"method": "r²SCAN", "program": "our DFT code", "energy_above_hull_meV_per_atom": 0, "magnetic_order": "none"}, "notes_on_the_results": {"notes": ["At Ti2, a coarser mesh of k-points changes the gradient by 16%.", "The gradient at Ni1 and Ni2 is less sure than the known error says. In our repeats of gradients over 0.3 × 10²¹ V/m² that passed our other checks, our DFT code's and VASP's sizes differed by over a quarter at 17 of 48 sites of Ni and 12 of 44 of Ir, against 4% of all others.", "At Ni1 and Ni2, a coarser mesh of k-points may change the gradient by up to a quarter, or by 0.04 × 10²¹ V/m² where it is small."]}, "run_times": {"this_property": ["Our DFT code, r²SCAN single point with electric field gradients (16 atoms, 1,352 k-points): 13 s on 16 vCPUs (AMD EPYC).", "Our DFT code, r²SCAN single point with electric field gradients (16 atoms, 600 k-points): 75 s on 4 vCPUs (Intel Xeon).", "Together these used 8.5 vCPU-minutes."]}}